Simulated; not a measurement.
{"formula": "AgZn2F5", "space_group": "Cmcm", "property": "elastic stiffness", "method": {"name": "r²SCAN, from the stresses under strains of about 1% with the atoms relaxed, at 0 K", "program": "dft", "known_error": "In our tests of r²SCAN on semiconductors and insulators without moments, the bulk modulus was typically 6% from the measured one (167 crystals), and the shear modulus 4%, mostly too high (57)."}, "notes": ["The constants are the independent ones, in Voigt's notation, with x along a and y in the plane of a and b.", "The first three moduli are a polycrystal's, as Hill's means of Reuss's and Voigt's bounds, and they give the sound speeds and the Debye temperature. The hydrostatic bulk modulus is a single crystal's, in the limit of zero pressure. The minimum conductivity is Cahill's estimate of what vibrations alone would carry in the same solid fully disordered, at high temperature, and isn't the crystal's.", "An elastically stable crystal can still have unstable vibrations.", "The remaining notes are on the crystal's structure and ground state.", "r²SCAN puts Cu's and Ag's filled d levels too high, so such a compound's gap is typically 1 to 2 eV too narrow, and can close."], "structure": {"cell": {"a": 3.978, "b": 10.273, "c": 10.075}, "sites": [["Ag", "4c", 0, 0.0649, 0.25], ["Zn", "8f", 0, 0.3576, 0.061], ["F", "4c", 0, 0.3036, 0.25], ["F", "8f", 0, 0.1742, 0.5335], ["F", "8f", 0, 0.4533, 0.6162]], "relaxed_in": "r²SCAN", "starting_structure": "a calculated one from the Alexandria database"}, "values": {"bulk_modulus_GPa": 75.2, "shear_modulus_GPa": 21.0, "young_modulus_GPa": 57.6, "poisson_ratio": 0.37, "elastically_stable": true, "elastic_constants_GPa": {"C11": 158, "C12": 66.7, "C13": 81.0, "C22": 72.5, "C23": 49.3, "C33": 126, "C44": 14.8, "C55": 25.8, "C66": 17.1}, "density_g_per_cm3": 5.38, "hydrostatic_bulk_modulus_GPa": 67.0, "bulk_modulus_bounds_GPa": [67.0, 83.3], "shear_modulus_bounds_GPa": [19.8, 22.1], "universal_anisotropy_index": 0.84, "bulk_over_shear_modulus": 3.59, "young_moduli_along_x_y_z_GPa": [82.8, 41.6, 78.9], "linear_compressibilities_along_x_y_z_per_TPa": [-0.53, 11.8, 3.68], "longitudinal_sound_speed_km_per_s": 4.38, "transverse_sound_speed_km_per_s": 1.97, "mean_sound_speed_km_per_s": 2.23, "debye_temperature_K": 283, "minimum_lattice_thermal_conductivity_W_per_m_K": 0.84}, "ground_state": {"method": "r²SCAN", "program": "dft", "energy_above_hull_meV_per_atom": 34, "magnetic_order": "none"}, "run_times": {"this_property": ["r²SCAN relaxation in a fixed cell for the elastic constants, 7 runs (16 atoms, 80 k-points): from 8 s (2 steps) to 14 s (5 steps) on 16 vCPUs (AMD EPYC), summing to 82 s."]}}